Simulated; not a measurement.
{"formula": "LaCo2B2", "space_group": "I4/mmm", "property": "phonon-limited electrical resistivity", "method": {"name": "Harmonic phonons and their coupling to the electrons by linear response in r²SCAN, without spin–orbit coupling, and then the Boltzmann equation, whose result our own script scales to the converged plasma energy", "program": "dft", "known_error": "In our tests it gave 0.35 to 1.6 times the measured resistivities of 37 compounds, and typically 0.85 times."}, "notes": ["The mesh of phonons stands for a supercell 14 Å wide. The electrons' smearing of 0.4 eV, with which the phonons were calculated, can hide a weak charge-density wave. For the sums over the Fermi surface, the phonons and their coupling were interpolated onto a much denser mesh.", "The resistivity that is given without an axis is the inverse of the conductivity's mean over directions, the mean free path is a mean too, and the plasma energy a root mean square.", "In our tests on 20 superconductors, λ in r²SCAN was typically 1.5 times the value inferred from experiment."], "caution": "Some of these results are doubtful; see the notes after them.", "values": {"resistivity_300K_microohm_cm": 23, "resistivity_by_axis_300K_microohm_cm": {"a": 26, "c": 19}, "resistivity_rise_300K_percent_per_K": 0.42, "resistivity_77K_microohm_cm": 2.9, "resistivity_of_8nm_wire_along_best_of_three_axes_300K_microohm_cm": 31, "current_weighted_mean_free_path_300K_nm": 6.9, "drude_lifetime_300K_fs": 14, "electronic_thermal_conductivity_by_wiedemann_franz_300K_W_per_m_K": 32, "plasma_energy_eV": 3.8, "plasma_energy_by_axis_eV": {"a": 3.6, "c": 4.2}, "root_mean_square_fermi_speed_1e6_m_per_s": 0.43, "states_of_both_spins_at_fermi_level_per_eV_per_atom": 0.4, "electron_phonon_coupling_lambda": 0.34, "transport_electron_phonon_coupling": 0.34, "phonon_energy_below_which_half_of_the_transport_coupling_lies_meV": 20, "phonon_energy_below_which_half_of_the_resistivity_at_77K_lies_meV": 13}, "measured": ["Measured: resistivity 70 μΩ cm (polycrystal, 300 K, DC four-probe)."], "structure": {"cell": {"a": 3.58, "c": 10.291}, "sites": [["La", "2a", 0, 0, 0], ["Co", "4d", 0, 0.5, 0.25], ["B", "4e", 0, 0, 0.3307]], "relaxed_in": "r²SCAN", "starting_structure": "a calculated one from the Materials Project"}, "ground_state": {"method": "r²SCAN", "program": "dft", "energy_above_hull_meV_per_atom": 0, "magnetic_order": "none"}, "notes_on_the_results": {"notes": ["In μΩ cm, the resistivity is 1207 times the transport coupling, λ_tr, over the square of the plasma energy in eV, times 0.86 for how fully 300 K excites the phonons, and times 0.96 for the rest: the current favours the states that scatter least, and the bands change within kT of the Fermi level. The rise with temperature and the value at 77 K are by Ziman's formula, which at 77 K lay 10 to 80% above the full Boltzmann equation in our tests.", "The wire is a square one along c, the best of three directions at right angles, whose walls scatter every electron diffusely. Wires in other directions may differ: in our two tests on cubic metals, they gave up to 7% more in NiAl, and about twice as much in ReO₃.", "The mean free path isn't scaled to the converged plasma energy, and its convergence with the mesh for the Fermi surface wasn't checked. With an eighth of the points on the mesh for the Fermi surface, the resistivity comes out within 1%, and the wire's differs by 1%. The full mesh's density of states is within 3% of the converged one. The phonons' own mesh wasn't refined. At q = (0.5, 0, 0.5) in the reciprocal axes of the cell that is given, where a distortion would double the primitive cell, the phonons are merely interpolated, so an instability there could be missed.", "The remaining notes are on the crystal's structure and ground state.", "Learned potentials relaxed some other structures of this formula and put them higher, and DFT didn't calculate them, so one may still be lower."]}, "run_times": {"this_property": ["r²SCAN single point, 2 runs (5 atoms): 5 s (147 k-points) and 8 s (1,600 k-points) on 4 vCPUs (AMD EPYC).", "r²SCAN relaxation (5 atoms, 576 k-points, 2 steps): 7 s on 4 vCPUs (AMD EPYC).", "r²SCAN DFPT electron–phonon coupling with its ground state, Boltzmann resistivity and Eliashberg equations (5 atoms, 256 k-points, 32-point q-mesh, 6,912-point fine k- and q-mesh): 26 min on 16 vCPUs (AMD EPYC).", "Together these used 6.9 vCPU-hours."]}}